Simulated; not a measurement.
{"formula": "CeIr2Si2", "space_group": "P4/nmm", "property": "magnetic moments under pressure", "method": {"name": "r²SCAN, from cells of slightly less and more volume with the shape and atoms relaxed, at 0 K", "program": "dft", "known_error": "In our tests of r²SCAN on three strongly magnetic metals, the net moment's fall with pressure was within 12% of the measured one in two of them, but three times too small in YFe₂, and in 29 crystals whose d ln m/d ln V was 1 or more, another meta-GGA found no magnetic order in half, and typically differed by a factor of two in the rest."}, "notes": ["The values leave out spin–orbit coupling.", "The remaining notes are on the crystal's structure and ground state.", "r²SCAN leaves the 4f electron of trivalent Ce at the Fermi level, which can make an insulator a metal. A partly filled 4f shell has several states in r²SCAN, and a calculation can end in one that is up to 0.1 eV per atom above the lowest.", "r²SCAN can give a metal moments that are too large, or that the real one lacks, and can choose the wrong order."], "caution": "The crystal's structure or ground state is in some doubt; see the notes after the results.", "values": {"log_moment_slope_with_log_volume": 2.98, "hydrostatic_bulk_modulus_GPa": 175}, "structure": {"origin_choice": 2, "cell": {"a": 4.157, "c": 9.859}, "sites": [["Ce", "2c", 0.25, 0.25, 0.2564], ["Ir", "2a", 0.75, 0.25, 0], ["Ir", "2c", 0.25, 0.25, 0.6274], ["Si", "2b", 0.75, 0.25, 0.5], ["Si", "2c", 0.25, 0.25, 0.8708]], "relaxed_in": "r²SCAN", "starting_structure": "a calculated one from the Materials Project"}, "ground_state": {"method": "r²SCAN", "program": "dft", "energy_above_hull_meV_per_atom": 0, "magnetic_order": "antiferromagnetic", "kind_of_order_is_decided_in_this_method": false}, "notes_on_the_results": {"notes": ["With 2% less and more volume (steps of 0.02 in ln V), and the shape and atoms relaxed, in the same magnetic order, the pressure changes by +3.68 and −3.33 GPa, which is a bulk modulus of 175 GPa. Each 1% of volume changes a by 0.35% and c by 0.29%.", "The integral of the spin density's size, which is 0.17 μB per atom, changes by −5.97% when squeezed and by +5.95% when stretched, so d ln m/d ln V is 2.98.", "The remaining notes are on the crystal's structure and ground state.", "The magnetic order is undecided, since the lowest states are too close to rank with confidence."]}, "run_times": {"this_property": ["r²SCAN relaxation in a fixed cell, 5 runs (20 atoms, 288 k-points, spin-polarised): from 74 s (1 step) to 2.6 min (4 steps) on 16 vCPUs (AMD EPYC), summing to 9.4 min."]}}